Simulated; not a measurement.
{"formula": "IrAl", "space_group": "Pm-3m", "property": "relaxed structure and ground state", "method": {"name": "PBEsol", "program": "VASP 6.6.1", "in_general": "The crystal is relaxed with density functional theory in VASP, a plane-wave PAW code, using PBEsol, a GGA functional, with spin. DFT starts from a learned potential's guess (PET-MAD or PET-OMat) where that lies near the starting structure, and from the starting structure too where the guess goes far. A few collinear magnetic orders are tried wherever a moment survives, and the relaxation keeps the starting symmetry unless such an order lowers it. All this is at 0 K, for perfectly ordered crystals, without zero-point energy, spin–orbit coupling, a Hubbard U or long-range dispersion forces. VASP gives the energies, forces and stresses, and our own optimiser moves the atoms and the cell, with the stress corrected for the finite cutoff."}, "values": {"volume_Å3_per_atom": 13.36, "density_g_per_cm3": 13.63, "formation_energy_eV_per_atom": -0.929, "band_gap_eV": 0.0, "magnetic_order": "none"}, "structure": {"cell": {"a": 2.989}, "sites": [["Ir", "1a", 0, 0, 0], ["Al", "1b", 0.5, 0.5, 0.5]], "relaxed_in": "PBEsol", "starting_structure": "a calculated one from the Open Quantum Materials Database", "before_relaxation": {"space_group": "Pm-3m", "cell": {"a": 2.998}, "sites": [["Ir", "1a", 0, 0, 0], ["Al", "1b", 0.5, 0.5, 0.5]]}}, "notes_on_the_results": {"notes": ["Relaxed IrAl: space group Pm-3m, 2 atoms in the primitive cell, 13.36 Å³ per atom, 13.63 g/cm³", "Neighbours: Ir has 8 Al at 2.59 Å and 6 Ir at 2.99 Å. Al has 8 Ir at 2.59 Å and 6 Al at 2.99 Å.", "Formation energy: −0.929 eV per atom, from fcc Ir (space group Fm-3m) and fcc Al (space group Fm-3m).", "Magnetism: no moments. No lower state came from starting with parallel spins.", "Band gap (PBEsol): none, so it is a metal. Its electrons could fill whole bands, but these overlap the next by at least 1.68 eV. The density of states at the Fermi level, averaged over about 0.1 eV, is 0.20 per eV per atom."]}, "run_times": {"this_calculation": ["The learned potential PET-MAD, first guess at the structure, which DFT may not use (2 atoms): 12 s on 4 vCPUs (AMD EPYC).", "VASP, PBEsol single point, 3 runs (2 atoms, light settings): from 6 s (1,458 k-points) to 9 s (1,458 k-points, spin-polarised) on 16 vCPUs, summing to 24 s.", "The learned potential PET-OMat, finite-difference Hessian to precondition DFT's relaxation, 2 runs (2 atoms): 10 to 12 s each on 4 vCPUs (AMD EPYC).", "VASP, PBEsol relaxation, 2 runs (2 atoms, 3 steps): 16 s (13×13×13 k-mesh) and 21 s (4,394 k-points) on 16 vCPUs (Intel Xeon).", "VASP, PBEsol single point with band energies (2 atoms, 1,458 k-points, bands at 146 k-points): 14 s on 16 vCPUs (AMD EPYC).", "Together these used 22 vCPU-minutes."]}}